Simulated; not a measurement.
{"formula": "Li2Sm2Ge3", "space_group": "Cmcm", "property": "optical response and colour of a metal", "method": {"name": "r²SCAN", "program": "our DFT code", "known_error": "In our tests on 21 metals, its reflectance near 633 nm missed the measured one by 4 percentage points in the median, but by 19 to 28 in copper, TiN and AuAl₂, and in an earlier test by 38 in VN."}, "notes": ["The spectrum is that of independent particles, without local fields or spin–orbit coupling. The free electrons' damping isn't calculated, but taken as 0.1 eV. The transitions between bands are smeared by 0.1 eV, and their lifetimes, which would smooth peaks and dips, are left out.", "A reflectance is a flat surface's at normal incidence, and the colour is that of its mirror reflection in daylight. They and ε are means over polarisations. The film is free-standing and has that mean ε, and the sunlight is AM1.5G. The sphere is far smaller than the wavelength, and a value for a range is a mean over photon energy.", "The 4f electrons of Sm are held in the core, so every transition from or to them is missing.", "The lowest plasmon is taken as the first energy at which ε₁ rises through zero with an ε₂ under 2, or under 5 if that zero is sharp. The strongest peak of energy loss can lie far higher. Over 8 eV ε₁ often grazes zero, so the plasmon can be many eV wide, and another zero could have counted. Its energy hasn't been tested against measurement.", "The remaining notes are on the crystal's structure and ground state.", "Sm is calculated as trivalent, with its 4f electrons held in the core, so their moment and levels are left out. Its PAW file is pslibrary's, regenerated with an added f projector that was set by agreement with VASP."], "values": {"unscreened_plasma_energy_of_free_electrons_eV": 2.13, "least_unscreened_plasma_energy_over_polarisations_eV": 1.46, "polarisation_of_plasmon_and_onset": "along a", "lowest_plasmon_eV": 14.87, "interband_onset_eV": null, "reflectance_percent": {"450 nm": 46, "550 nm": 49, "633 nm": 46, "650 nm": 46}, "permittivity_at_633_nm": {"ε1": 11, "ε2": 18}, "interband_ε2": {"0.5 eV": 37, "0.75 eV": 26, "1 eV": 19, "1.25 eV": 15, "1.5 eV": 15, "2 eV": 19, "3 eV": 15, "5 eV": 9.8}, "colour_CIELAB": {"L*": 75, "a*": -2, "b*": 3, "C*": 3}, "sunlight_absorbed_by_an_opaque_piece_percent": 52, "daylight_through_a_10_nm_film_percent": 23, "width_of_hyperbolic_range_eV": 0.0, "absorption_of_a_small_sphere_in_water_um2_per_um3": {"400 to 700 nm": 12, "700 to 1350 nm": 5.8}, "mean_interband_ε2_from_800_to_2500_nm": 21}, "structure": {"cell": {"a": 4.384, "b": 18.517, "c": 6.863}, "sites": [["Li", "8f", 0, 0.1914, 0.0613], ["Sm", "4c", 0, 0.3426, 0.25], ["Sm", "4c", 0, 0.5528, 0.25], ["Ge", "4c", 0, 0.7204, 0.25], ["Ge", "8f", 0, 0.062, 0.567]], "relaxed_in": "r²SCAN", "starting_structure": "a measured one from the Crystallography Open Database"}, "ground_state": {"method": "r²SCAN", "program": "our DFT code", "energy_above_hull_meV_per_atom": 0, "magnetic_order_without_4f_moments": "none"}, "notes_on_the_results": {"notes": ["The free electrons' plasma energy is 2.13 eV (2.5 along a, 1.5 along b and 2.3 along c). The plasmon is given for light polarised along a, where the crystal conducts best. That polarisation's ε₁ first rises through zero at 1.15 eV, but with an ε₂ of 13 that is too damped to count as a plasmon. The lowest zero that is sharp, or has little loss, is the plasmon at 14.87 eV.", "Up to 8 eV, the mean ε₂ of the transitions between bands has a local peak of 20 at 2.2 eV. For light polarised along a, the ε₂ of the transitions between bands is already over 1 at 0.3 eV, the lowest energy that is looked at, so no onset is given. A clear window, in which it stays under 1 just above the plasmon, is looked for only where the plasmon lies under 5 eV.", "At 633 nm, by axis, ε is 8.1 + 11i along a, 8.3 + 25i along b and 16 + 19i along c. Depending on the polarisation, it reflects 38% along a, 53% along b and 48% along c, a contrast of 15 points.", "The absorption of a small sphere of it in water has no strong, clear peak between 0.5 and 5 eV, but rises to 54 μm² per μm³ by 5 eV. The sphere's plasmon needs ε₁ near −3.5 and a small ε₂.", "From 3.25 eV to 4.42 eV, ε₁ is negative for one polarisation and positive for another, and that is the widest of several such stretches. But to count as hyperbolic it has to be larger in size than ε₂ in both, and no such range is 0.05 eV wide. Within that stretch it comes nearest at 3.55 eV, where ε is 3.0 + 12i along a, 1.8 + 15i along b and −3.9 + 15i along c."]}, "run_times": {"this_property": ["Our DFT code, r²SCAN single point with independent-particle optics (14 atoms, 240 k-points, 100 empty bands): 53 min on 4 vCPUs (AMD EPYC)."]}}